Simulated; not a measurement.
{"formula": "MnRu5Ir6", "space_group": "Cmmm", "property": "electric field gradients and quadrupole couplings", "method": {"name": "r²SCAN", "program": "dft", "known_error": "These runs use the DFT code's usual PAW data, as the ground state did."}, "notes": ["The gradients are for atoms at rest. Vzz is the tensor's principal value of largest size. A coupling is the size of eQVzz/h, for the isotope's tabulated quadrupole moment Q (Stone, IAEA, INDC(NDS)-0833, 2021). A site's number counts its element's sites in the structure's order.", "Spin–orbit coupling is left out, which can move the gradients at and beside Ir. In our tests it moved some heavy elements' by next to nothing, and Bi's in Bi₂Se₃ by over half.", "The gradients are those of the magnetic state, whose order, uneven filling of the orbitals or slight distortion can give a site a gradient or an asymmetry that the structure's symmetry forbids. Where it makes a site's atoms differ, the largest is given. An NQR line leaves out the hyperfine field of that order, which would split it.", "The remaining notes are on the crystal's structure and ground state.", "A non-collinear magnetic order, of which none was calculated, may be lower.", "r²SCAN can give a metal moments that are too large, or that the real one lacks, and can choose the wrong order."], "caution": "Some of these results are doubtful; see the notes after them.", "structure": {"cell": {"a": 3.809, "b": 11.464, "c": 7.619}, "sites": [["Mn", "2a", 0, 0, 0], ["Ru", "2d", 0, 0, 0.5], ["Ru", "4i", 0, 0.3285, 0], ["Ru", "4j", 0, 0.3327, 0.5], ["Ir", "4l", 0, 0.5, 0.2532], ["Ir", "8n", 0, 0.1669, 0.2501]], "relaxed_in": "r²SCAN", "starting_structure": "a calculated one from the Alexandria database"}, "values": {"sites": {"Mn": {"Vzz_1e21_V_per_m2": -0.59, "asymmetry": 0.97, "isotope": "55Mn", "quadrupole_coupling_size_MHz": 4.67, "highest_NQR_line_MHz": 1.24}, "Ru1": {"Vzz_1e21_V_per_m2": -1.99, "asymmetry": 0.43, "isotope": "101Ru", "quadrupole_coupling_size_MHz": 22.2, "highest_NQR_line_MHz": 6.43}, "Ru2": {"Vzz_1e21_V_per_m2": 1.7, "asymmetry": 0.1, "isotope": "101Ru", "quadrupole_coupling_size_MHz": 18.9, "highest_NQR_line_MHz": 5.65}, "Ru3": {"Vzz_1e21_V_per_m2": null}, "Ir1": {"Vzz_1e21_V_per_m2": -3.95, "asymmetry": 0.43, "Vzz_axis": "along b", "isotope": "191Ir", "quadrupole_coupling_size_MHz": 77.9, "highest_NQR_line_MHz": 40.1}, "Ir2": {"Vzz_1e21_V_per_m2": -1.96, "asymmetry": 0.56, "Vzz_axis": "along a", "isotope": "191Ir", "quadrupole_coupling_size_MHz": 38.7, "highest_NQR_line_MHz": 20.3}}}, "ground_state": {"method": "r²SCAN", "program": "dft", "energy_above_hull_meV_per_atom": 39, "magnetic_order": "antiferromagnetic"}, "notes_on_the_results": {"notes": ["In 10²¹ V/m², Vzz comes out as +0.49 (asymmetry 0.73) at Ru3. That isn't given as a value, since it changes much with the k-points.", "By Löwdin's projections in the DFT code, Ir1's d orbitals hold 7.87 electrons, and dxy + dx²−y² − (dxz + dyz)/2 − dz² is +0.04, with z along the axis of Vzz; Ir2's d orbitals hold 7.84 electrons, and dxy + dx²−y² − (dxz + dyz)/2 − dz² is +0.02, with z along the axis of Vzz. These counts move charge from anions to cations, so they compare only between sites with like neighbours, and to about 0.03 electron. A positive imbalance makes Vzz more positive, but uneven p orbitals, which aren't counted, often outweigh it.", "The gradient at Ir1 and Ir2 is less sure than the known error says.", "At Mn, Ru1 and Ru2, a coarser mesh of k-points may change the gradient by up to a quarter, or by 0.04 × 10²¹ V/m² where it is small.", "Where the asymmetry is near 1, Vzz's sign and axis say little."]}, "run_times": {"this_property": ["r²SCAN single point with electric field gradients (24 atoms, 576 k-points, spin-polarised): 5.2 min on 16 vCPUs (Intel Xeon).", "r²SCAN single point with electric field gradients on a coarser k-mesh as a check (24 atoms, 324 k-points, spin-polarised): 2.9 min on 16 vCPUs (Intel Xeon).", "r²SCAN single point (24 atoms, 324 k-points, spin-polarised): 64 s on 16 vCPUs (AMD EPYC).", "Together these used 2.4 vCPU-hours."]}}